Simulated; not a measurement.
{"formula": "K2NaUBr8", "space_group": "P2/m", "property": "magnetic ground state among collinear orders", "method": {"name": "r²SCAN+U (U = 1 eV on uranium)", "program": "dft", "known_error": "On oxides and halides of Ce and uranium we have tested it on only two measured magnets, which are too few to give its error."}, "notes": ["The moments are spins alone, and a site's is that within a sphere whose radius is about 0.4 of its atom's shortest bond.", "A label such as Br2 counts that element's sites, in the structure's order.", "The values with spin–orbit coupling rest on a further run, with no atom moved and the spins started along c. All the others leave it out. A small change in an actinide's spin doesn't show that the coupling matters little.", "The moments on uranium are the spins alone, without the orbital moment, which opposes the spin and is usually as large or larger. The real moments on uranium, and their order, may be quite different, or they may vanish.", "In our tests on UO₂, CeO₂ and CeF₃, the gap in r²SCAN+U was about 1 to 3 eV too narrow (against the measured gaps in Chen and Kaltsoyannis, J. Phys. Chem. C 126, 11426, 2022; Lukens et al., Chemical Science, 2023; and Itoh et al., Journal of Luminescence, 2009).", "With spin–orbit coupling a gap in r²SCAN+U is usually too narrow, so it needn't be nearer the real one than the gap without."], "caution": "Some of these results are doubtful; see the notes after them.", "structure": {"cell": {"a": 6.6, "b": 9.49, "c": 7.597, "beta": 92.62}, "sites": [["K", "2i", 0, 0.2313, 0], ["Na", "1g", 0.5, 0, 0.5], ["U", "1h", 0.5, 0.5, 0.5], ["Br", "2m", 0.2248, 0, 0.2234], ["Br", "2n", 0.2697, 0.5, 0.1936], ["Br", "4o", 0.2651, 0.2973, 0.6304]], "relaxed_in": "r²SCAN+U (U = 1 eV on uranium)", "starting_structure": "a calculated one from the Alexandria database"}, "values": {"magnetic_order": "ferromagnetic", "kind_of_order_is_decided_in_this_method": false, "net_moment_μB_per_formula_unit": 1.0, "magnetisation_T": 0.025, "site_moments_μB": {"U": 1.26, "Br2": -0.04, "Br3": -0.05}, "with_spin_orbit": {"sizes_of_spin_moments_μB": {"U": 1.14}, "net_spin_moment_μB_per_formula_unit": 0.94}, "without_it_on_the_same_k_points": {"sizes_of_spin_moments_μB": {"U": 1.26}, "net_spin_moment_μB_per_formula_unit": 1.0}, "list_of_orders": [{"order": "spins opposed in all of the U–U pairs at 6.60 Å, none at 7.60 Å and all at 9.49 Å", "energy_meV_per_magnetic_atom": -0.1}, {"order": "spins opposed in all of the U–U pairs at 6.60 Å, none at 7.60 Å and none at 9.49 Å", "energy_meV_per_magnetic_atom": -0.1}, {"order": "spins opposed in none of the U–U pairs at 6.60 Å, all at 7.60 Å and none at 9.49 Å", "energy_meV_per_magnetic_atom": -0.1}, {"order": "spins opposed in none of the U–U pairs at 6.60 Å, all at 7.60 Å and all at 9.49 Å", "energy_meV_per_magnetic_atom": -0.1}, {"order": "parallel spins", "energy_meV_per_magnetic_atom": 0}]}, "ground_state": {"method": "r²SCAN+U", "program": "dft", "energy_above_hull_meV_per_atom": 82}, "notes_on_the_results": {"notes": ["By their coarse meshes of k-points, the list's energies can be several meV off.", "The lowest orders that were compared lie within 1 meV per magnetic atom of each other, so in this method the crystal would order only below about 10 K, if at all, unless other pairs of spins couple more strongly.", "The magnetic order is undecided, since the lowest states are too close to rank with confidence. One of them has opposed spins and no net moment, and the values are for another.", "No state is clearly lower than this one, of those found from nine collinear starts. The list's distances and energies, per U, are from rougher runs with fewer k-points, on the structure relaxed from parallel spins. With the full k-points, and relaxed only where that promised a gain, the best other state lies 0.1 meV per U lower. That is so slight that parallel spins are shown by convention. The list leaves out further states, from 0.0 up.", "The electrons with a U may settle in several states, and this is the lowest that a search found in this cell."]}}